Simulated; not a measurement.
{"formula": "PaCl4", "space_group": "I4_1/amd", "property": "Raman spectrum", "method": {"name": "harmonic modes at Γ, from force constants by displacements in r²SCAN+rVV10", "program": "The DFT code, with our own scripts for the modes and their symmetries", "known_error": "In our tests on 11 magnets with a gap, ten of them with a U, half of 62 measured Raman lines were met within 1.2%, and nine in ten within 3.8%."}, "notes": ["Only a few kinds of bond are examined in naming a mode's motion, so it may also stretch others.", "Scattering by magnons is left out.", "The vibrations are calculated without spin–orbit coupling, which can shift them with such heavy atoms.", "The remaining notes are on the crystal's structure and ground state.", "Few compounds of Pa have been made, so a missing competing phase is likelier than usual.", "A partly filled 5f shell has several states in r²SCAN, and a calculation can end in one that is up to 0.1 eV per atom above the lowest, with another gap and another ranking of the magnetic orders.", "r²SCAN puts the filled 5f levels of protactinium too high and the empty ones too low, so the real gap may be much wider than r²SCAN's, as it was by 1.5 to 2 eV in our tests of three dioxides.", "With spin–orbit coupling a gap in r²SCAN+rVV10 is usually too narrow, so it needn't be nearer the real one than the gap without.", "r²SCAN+rVV10 can choose the wrong magnetic order, or give one to a crystal that really has none."], "caution": "Some of these results are doubtful; see the notes after them.", "structure": {"origin_choice": 2, "cell": {"a": 8.384, "c": 7.481}, "sites": [["Pa", "4a", 0, 0.75, 0.125], ["Cl", "16h", 0, 0.0619, 0.2009]], "relaxed_in": "r²SCAN+rVV10", "starting_structure": "a measured one from the Crystallography Open Database"}, "values": {"lines_allowed_by_symmetry": 10, "strongest_line_cm-1": null, "strongest_line_percent_of_area": null, "strongest_line_efficiency_1e-9_per_cm_per_sr": null, "total_efficiency_1e-9_per_cm_per_sr": null, "lines": [{"frequency_cm-1": 60, "symmetry": "Eg", "kinetic_energy_and_motion": "Cl 98%"}, {"frequency_cm-1": 66, "symmetry": "B1g", "kinetic_energy_and_motion": "Pa 98%"}, {"frequency_cm-1": 68, "symmetry": "B2g", "kinetic_energy_and_motion": "Cl 100%"}, {"frequency_cm-1": 100, "symmetry": "Eg", "kinetic_energy_and_motion": "Pa 76%, Cl 24%"}, {"frequency_cm-1": 180, "symmetry": "A1g", "kinetic_energy_and_motion": "Cl 100%; stretches Pa–Cl"}, {"frequency_cm-1": 188, "symmetry": "Eg", "kinetic_energy_and_motion": "Cl 91%; stretches Pa–Cl"}, {"frequency_cm-1": 210, "symmetry": "B1g", "kinetic_energy_and_motion": "Cl 98%; stretches Pa–Cl"}, {"frequency_cm-1": 265, "symmetry": "Eg", "kinetic_energy_and_motion": "Cl 87%; stretches Pa–Cl"}, {"frequency_cm-1": 280, "symmetry": "B1g", "kinetic_energy_and_motion": "Cl 100%; stretches Pa–Cl"}, {"frequency_cm-1": 305, "symmetry": "A1g", "kinetic_energy_and_motion": "Cl 100%; stretches Pa–Cl"}], "optical_modes_by_where_symmetry_allows_them": {"Raman": "2A1g + 3B1g + B2g + 4Eg", "infrared": "2A2u + 3Eu", "neither Raman nor infrared": "A1u + A2g + B1u + 2B2u"}}, "ground_state": {"method": "r²SCAN+rVV10", "program": "dft", "energy_above_hull_meV_per_atom": 0, "magnetic_order": "antiferromagnetic"}, "notes_on_the_results": {"notes": ["The lines' areas aren't calculated. The DFT code gives a magnet's only in a GGA, and in PBEsol without a U this one has no gap, or almost none.", "The lowest frequency is too near zero to tell whether the crystal would distort, since for such a vibration a real one under 20 cm⁻¹ can't be told from an imaginary one.", "In its harmonic spectrum, by frozen waves, a mode at Γ or on the zone's boundary is too soft, beside the calculation's noise, to be sure of its frequency or that it's real.", "The remaining notes are on the crystal's structure and ground state.", "The ground state's moments on protactinium are the spins alone, without the orbital moments that spin–orbit coupling brings. The real moments on protactinium, and their order, may be quite different, or they may vanish."]}, "run_times": {"this_property": ["r²SCAN+rVV10 finite-difference Γ-point phonons with their ground state, 2 runs (10 atoms, spin-polarised): 8.9 min (5×5×5 k-mesh) and 14 min (7×7×7 k-mesh) on 16 vCPUs.", "PBEsol single point (10 atoms, 32 k-points, spin-polarised): 11 s on 4 vCPUs (Intel Xeon).", "Together these used 6.0 vCPU-hours."]}}